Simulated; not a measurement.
{"formula": "Ag4Zn5Al2", "space_group": "P2/m", "property": "electric field gradients and quadrupole couplings", "method": {"name": "r²SCAN", "program": "dft", "known_error": "In our tests on 74 crystals, 83 quadrupole couplings of various elements lay typically 10% from the measured ones, and within 25% four times in five, though small ones can be far off."}, "notes": ["The gradients are for atoms at rest. Vzz is the tensor's principal value of largest size. A coupling is the size of eQVzz/h, for the isotope's tabulated quadrupole moment Q (Stone, IAEA, INDC(NDS)-0833, 2021). A site's number counts its element's sites in the structure's order."], "caution": "Some of these results are doubtful; see the notes after them.", "structure": {"cell": {"a": 6.749, "b": 2.872, "c": 9.033, "beta": 93.99}, "sites": [["Ag", "2m", 0.214, 0, 0.5513], ["Ag", "2m", 0.3373, 0, 0.1074], ["Zn", "1b", 0, 0.5, 0], ["Zn", "2n", 0.0531, 0.5, 0.2889], ["Zn", "2n", 0.2962, 0.5, 0.8415], ["Al", "2n", 0.4387, 0.5, 0.3567]], "relaxed_in": "r²SCAN", "starting_structure": "a calculated one from the Alexandria database"}, "values": {"sites": {"Ag1": {"Vzz_1e21_V_per_m2": 1.29, "asymmetry": 0.65}, "Ag2": {"Vzz_1e21_V_per_m2": 2.04, "asymmetry": 0.31}, "Zn1": {"Vzz_1e21_V_per_m2": 6.34, "asymmetry": 0.47, "isotope": "67Zn", "quadrupole_coupling_size_MHz": 18.7, "highest_NQR_line_MHz": 5.4}, "Zn2": {"Vzz_1e21_V_per_m2": 3.12, "asymmetry": 0.63, "isotope": "67Zn", "quadrupole_coupling_size_MHz": 9.19, "highest_NQR_line_MHz": 2.59}, "Zn3": {"Vzz_1e21_V_per_m2": 3.66, "asymmetry": 0.72, "isotope": "67Zn", "quadrupole_coupling_size_MHz": 10.8, "highest_NQR_line_MHz": 2.99}, "Al": {"Vzz_1e21_V_per_m2": 1.22, "asymmetry": 0.68, "Vzz_axis": "along b (towards a neighbouring Al)", "isotope": "27Al", "quadrupole_coupling_size_MHz": 4.34, "highest_NQR_line_MHz": 1.21}}}, "ground_state": {"method": "r²SCAN", "program": "dft", "energy_above_hull_meV_per_atom": 70, "magnetic_order": "none"}, "notes_on_the_results": {"notes": ["At Al, a coarser mesh of k-points changes the gradient by 6%.", "By Löwdin's projections, Al's p orbital along the axis of Vzz holds 0.82 electrons, and the two across it 1.03 each on average. These counts move charge from anions to cations, so they compare only between sites with like neighbours, and to about 0.03 electron. In our tests such counts followed large changes of a gradient, but not always those of about 10%.", "At Ag1, Ag2, Zn1, Zn2 and Zn3, a coarser mesh of k-points may change the gradient by up to a quarter, or by 0.04 × 10²¹ V/m² where it is small."]}, "run_times": {"this_property": ["r²SCAN single point with electric field gradients, 2 runs (11 atoms): 15 s (540 k-points) and 24 s (1,050 k-points) on 16 vCPUs.", "r²SCAN single point (11 atoms, 540 k-points): 19 s on 16 vCPUs (AMD EPYC).", "Together these used 15 vCPU-minutes."]}}